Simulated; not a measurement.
{"formula": "BaGdO3", "space_group": "R-3c", "property": "lattice thermal conductivity", "of": {"temperature_K": 600}, "method": {"name": "the phonons' Boltzmann equation by relaxation times, with three-phonon and isotope scattering but none by electrons or spins, and wave-like tunnelling between branches, on forces from r²SCAN", "program": "The DFT code and phono3py 4.13, with our own scripts for the force constants", "known_error": "In our tests near 300 K, some in PBEsol, crystals that were too anharmonic for this method or had imaginary modes came out at 0.3 to 4 times the measured value."}, "notes": ["The crystal is taken as perfectly ordered, and any mixing of its elements on one kind of site, as in a solid solution, would usually lower the conductivity, and greatly if their masses differ widely.", "The supercells' electrons are smeared by 0.2 eV, which weakens any anomaly that comes from the Fermi surface.", "The remaining notes are on the crystal's structure and ground state.", "Without a U, r²SCAN can turn an insulating oxide or halide with moments into a metal.", "r²SCAN can choose the wrong magnetic order in a metal."], "caution": "Some of these results are doubtful; see the notes after them.", "values": {"conductivity_W_per_m_K": null}, "structure": {"cell": {"a": 6.223, "c": 14.969}, "sites": [["Ba", "6a", 0, 0, 0.25], ["Gd", "6b", 0, 0, 0], ["O", "18e", 0.4358, 0, 0.25]], "relaxed_in": "r²SCAN", "starting_structure": "a calculated one from the Alexandria database"}, "ground_state": {"method": "r²SCAN", "program": "dft", "energy_above_hull_meV_per_atom": 122, "magnetic_order": "ferromagnetic"}, "notes_on_the_results": {"notes": ["The conductivity isn't settled, since the fitted force constants give imaginary phonons, among them one of 38i cm⁻¹ at Γ, with 82% of its kinetic energy on O and 18% on Ba, so the crystal may be unstable at 0 K in this method, though the error from the fit or the k-points can be as large in a soft mode.", "With the imaginary modes simply left out, phono3py gives 0.90 W/(m K) at 600 K, as a mean over directions, with principal values from 0.75 to 0.97. That is by relaxation times and tunnelling, and without four-phonon scattering. It may be far off, and counts as no value. In our test in DFT, five real crystals with modes of up to 110i cm⁻¹ came out at 0.3 to 1.9 times their measured conductivities.", "The forces are those of the ferromagnetic state that was calculated, at 0 K. Heat that the spins carry is left out, and so is their scattering of phonons. That scattering would lower the lattice's part, above all where the spins are disordered. In r²SCAN the crystal has no gap, or one of under 0.1 eV. Heat that electrons carry, which is most of a good metal's, is left out, and so is their scattering of phonons. In our test, InAs, InSb and black phosphorus, whose calculated gaps are under 0.1 eV, came within 13% of their measured conductivities. Cu, TiC and θ-TaN came within 15% of the lattice's part in published calculations that have that scattering, but W was 4 times as high. Al was about 2 to 3.5 times as high as published even without it. TiN, HfN, TaC and NbC, which were checked for their high values, were 4 to 9 times as high as published lattice parts.", "Its harmonic spectrum, by frozen waves, has a mode of 33i cm⁻¹ at Γ, so the crystal may distort at 0 K, and all of this is for the undistorted structure. r²SCAN can invent an imaginary mode in a magnetic metal: in our test it gave a stable ferromagnet (hcp Co) a large one, in two programs. In those waves only one wavevector has an imaginary mode, as in that test, so it may well be invented, and the same error may be in the other modes."]}, "run_times": {"this_property": ["Drawing of randomly displaced supercells: 1 s on 4 vCPUs (AMD EPYC).", "r²SCAN single point, 100 runs (spin-polarised): from 29 s (30 atoms, 36 k-points) to 2.9 min (50 atoms, 72 k-points) on 16 vCPUs, summing to 91 min.", "phono3py, harmonic phonons, after a fit of force constants to given forces (10 atoms, 1,215 q-points): 14 s on 16 vCPUs (AMD EPYC).", "phono3py, phonon Boltzmann transport by relaxation times with three-phonon scattering, after a fit of force constants to given forces (10 atoms, 1,215 q-points): 1.8 min on 16 vCPUs (AMD EPYC).", "Together these used 25 vCPU-hours."]}}